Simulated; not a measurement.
{"formula": "Pd2Pt8Ge", "space_group": "C2/m", "property": "relaxed structure and formation energy", "method": {"name": "r²SCAN", "program": "dft", "known_error": "On alloys and other crystals with few anions or none in our tests, it missed measured formation enthalpies by 0.05 eV per atom and volumes by 1.5% on average. Its competing phases and elements may have used any of our builds. Put on one zero, their energies agreed within 0.13 meV per atom in nine of ten, but about one magnetic run in fifty ended in another state."}, "notes": ["A learned potential took the relaxation's first steps, and DFT finished it. No distortion of lower symmetry was looked for, except any that an order of spins or orbitals brings, so the crystal may be unstable against one.", "The values with spin–orbit coupling rest on a further run, with no atom moved. All the others leave it out.", "The hull is built from a list of measured and predicted phases of these elements, in the same method. Most of those were relaxed by a learned potential and then loosely by DFT, which in a few left the potential's cell as it was.", "In our tests the cohesive energies of 22 transition metals missed by 0.4 eV per atom on average, and a compound carries its elements' errors in proportion.", "The states at the Fermi level are averaged over about 0.1 eV.", "A label such as Pt1 counts that element's sites, in the structure's order.", "The formation energy is relative to fcc Pd (ferromagnetic in r²SCAN, unlike the real metal; the moments lower that metal by about 10 meV per Pd atom), fcc Pt and diamond Ge.", "Our list of phases has no other structure of this formula, so none was compared."], "structure": {"cell": {"a": 14.064, "b": 3.991, "c": 6.17, "beta": 105.58}, "sites": [["Pd", "4i", 0.2761, 0, 0.3678], ["Pt", "4i", 0.089, 0, 0.4327], ["Pt", "4i", 0.1785, 0, 0.9091], ["Pt", "4i", 0.3654, 0, 0.827], ["Pt", "4i", 0.4545, 0, 0.2769], ["Ge", "2a", 0, 0, 0]], "relaxed_in": "r²SCAN", "before_relaxation": {"source": "a calculated one from the Alexandria database", "space_group": "C2/m", "cell": {"a": 14.225, "b": 4.006, "c": 6.238, "beta": 105.52}, "sites": [["Pd", "4i", 0.2759, 0, 0.3674], ["Pt", "4i", 0.0894, 0, 0.4359], ["Pt", "4i", 0.1793, 0, 0.9096], ["Pt", "4i", 0.3656, 0, 0.8265], ["Pt", "4i", 0.4545, 0, 0.2763], ["Ge", "2a", 0, 0, 0]]}}, "values": {"formation_energy_eV_per_atom": -0.089, "energy_above_hull_meV_per_atom": 58, "cohesive_energy_eV_per_atom": 5.32, "band_gap_eV": 0.0, "states_at_fermi_level_per_eV_per_atom": 1.05, "unenhanced_sommerfeld_coefficient_mJ_per_K2_per_mol_of_atoms": 2.48, "density_g_per_cm3": 18.38, "volume_Å3_per_atom": 15.16, "magnetic_order": "none", "formation_energy_with_spin_orbit_eV_per_atom": -0.08, "band_gap_with_spin_orbit_eV": 0.0, "states_at_fermi_level_with_spin_orbit_per_eV_per_atom": 1.03, "dimensions_of_bonding": 3, "is_polar": false, "nearest_neighbours_Å": {"Pt–Ge": 2.63, "Pd–Pt": 2.71, "Pt–Pt": 2.71}, "neighbours": {"Pd": "10 Pt at 2.71 to 2.85 Å and 2 Pd at 2.80 Å [cuboctahedron]", "Pt1": "1 Ge at 2.63 Å, 8 Pt at 2.74 to 2.87 Å and 3 Pd (1 at 2.77 and 2 at 2.80 Å) [cuboctahedron]", "Pt2": "1 Ge at 2.72 Å, 8 Pt at 2.75 to 2.87 Å and 3 Pd (1 at 2.79 and 2 at 2.81 Å) [cuboctahedron]", "Pt3": "7 Pt at 2.72 to 2.81 Å, 2 Ge at 2.76 Å and 3 Pd (1 at 2.77 and 2 at 2.85 Å) [cuboctahedron]", "Pt4": "9 Pt at 2.71 to 2.86 Å, 1 Pd at 2.71 Å and 2 Ge at 2.81 Å [cuboctahedron]", "Ge": "12 Pt at 2.63 to 2.81 Å [cuboctahedron]"}, "shortest_distances_of_other_pairs_Å": {"Pd–Ge": 3.94, "Ge–Ge": 3.99}, "lowest_mixture_of_other_formulas": [{"formula": "Pt", "share_of_atoms": 0.682}, {"formula": "Pd3Ge", "space_group": "Pnma", "share_of_atoms": 0.182, "formation_energy_eV_per_atom": -0.439, "structure_is_by_analogy": true}, {"formula": "PdPtGe", "space_group": "P-62m", "share_of_atoms": 0.136, "formation_energy_eV_per_atom": -0.497, "structure_is_from": "Alexandria"}], "energy_above_that_mixture_meV_per_atom": 58}, "notes_on_the_results": {"notes": ["No lower state came from starting with parallel or opposed spins."]}, "run_times": {"relaxation_and_ground_state": ["The learned potential PET-MAD, first guess at the structure, which DFT may not use (11 atoms): 24 s on 4 vCPUs (AMD EPYC).", "r²SCAN single point, 2 runs (11 atoms): 20 s (200 k-points, light settings) and 31 s (72 k-points, spin-polarised) on 4 vCPUs (Intel Xeon).", "r²SCAN single point, 21 runs (11 atoms): from 11 s to 35 s (both of those: 200 k-points, spin-polarised, light settings) on 16 vCPUs, summing to 7.2 min.", "r²SCAN relaxation, 2 runs (11 atoms): 22 s (240 k-points, 7 steps) and 39 s (600 k-points, 4 steps) on 16 vCPUs (Intel Xeon).", "r²SCAN single point with band energies (11 atoms, 315 k-points, bands at 383 k-points): 28 s on 16 vCPUs (Intel Xeon).", "r²SCAN single point with density of states (11 atoms, 135 k-points, 1,080-point k-mesh for the density of states): 18 s on 16 vCPUs (Intel Xeon).", "r²SCAN+SOC single point with density of states (11 atoms, 135 k-points, 1,080-point k-mesh for the density of states): 54 s on 16 vCPUs (Intel Xeon).", "Together these used 2.7 vCPU-hours."]}}